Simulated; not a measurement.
{"formula": "Bi4V2O11", "space_group": "Cm", "property": "surface energy and band edges", "of": {"face": "(1 1 -1)", "terminations": ["BiO2, with Bi at 0.42 Å beneath it as cut", "Bi, with O at 0.21 Å and BiO at 0.33 Å beneath it as cut"]}, "method": {"name": "r²SCAN on a slab", "program": "dft"}, "notes": ["The cut breaks 8.1 Bi–O (2.22 to 2.36 Å) bonds per nm², besides 8.1 Bi–O (2.74 to 2.98 Å) contacts, for the two new faces together.", "The slab's two sides differ, so its energy and stress are their means, and any pair of numbers is in the order of the terminations.", "The slab is bare and stoichiometric. A learned potential (PET-OMat) chose its cut.", "The values leave out spin–orbit coupling.", "The remaining notes are on the crystal's structure and ground state.", "With spin–orbit coupling a gap in r²SCAN is usually too narrow, so it needn't be nearer the real one than the gap without."], "caution": "Some of these results are doubtful; see the notes after them.", "values": {"mean_surface_energy_J_per_m2": null, "ionisation_energy_eV": null, "electron_affinity_eV": null}, "structure": {"cell": {"a": 5.68, "b": 15.153, "c": 5.63, "beta": 92.21}, "sites": [["Bi", "4b", 0, 0.1612, 0], ["Bi", "4b", 0.0706, 0.3238, 0.4774], ["V", "2a", 0.0725, 0, 0.5125], ["V", "2a", 0.502, 0, 0.9422], ["O", "2a", 0.2795, 0, 0.119], ["O", "2a", 0.3731, 0, 0.6435], ["O", "2a", 0.9185, 0, 0.7546], ["O", "4b", 0.132, 0.3988, -0.0022], ["O", "4b", 0.3007, 0.2471, 0.2246], ["O", "4b", 0.3202, 0.2501, 0.7071], ["O", "4b", 0.4914, 0.4023, 0.3817]], "relaxed_in": "r²SCAN", "starting_structure": "a calculated one from the Alexandria database", "slab": {"atoms": 85, "thickness_A": 19.7, "surface_cell": {"a": 7.84, "b": 8.09, "gamma": 75.8}}}, "ground_state": {"method": "r²SCAN", "program": "dft", "energy_above_hull_meV_per_atom": 17, "magnetic_order": "none"}, "notes_on_the_results": {"notes": ["As cut, the slab has an electric field inside, from a polar cut or from charge that passes between its sides, and it wasn't relaxed. Another termination of this face needn't have one. Such a field tilts a slab's levels, and makes its energy depend on its thickness. So its figures are unreliable, and none is given as a value.", "The remaining notes are on the crystal's structure and ground state.", "The crystal's relaxation moved far from the starting structure.", "Such an estimate is often off by about 10 meV per atom. The estimate rests on a structure that a learned potential relaxed, and DFT didn't.", "Another structure of this formula, one from the Materials Project in space group P2_1/c, lies 11 meV per atom below the crystal.", "Without spin–orbit coupling, a wide gap in r²SCAN of an oxide of Bi is typically within about 10% of the measured edge of absorption."], "on_the_method": {"known_error": "None applies, since it gives no value."}}, "run_times": {"this_property": ["The learned potential PET-OMat, first guess at the structure, which DFT may not use (17 atoms): 9 s on 4 vCPUs (AMD EPYC).", "The learned potential PET-OMat, screening and relaxations of candidate slabs, 6 runs (at most 128 atoms): from 1.7 min (1 face) to 15 min (13 faces) on 16 vCPUs (AMD EPYC), summing to 43 min.", "r²SCAN single point, 26 runs: from 15 s (34 atoms, 40 k-points) to 17 min (170 atoms, 28 k-points, cell with vacuum) on 16 vCPUs (AMD EPYC), summing to 77 min.", "r²SCAN single point, 5 runs (17 atoms): from 19 s (56 k-points) to 26 s (72 k-points) on 4 vCPUs (AMD EPYC), summing to 1.9 min.", "r²SCAN relaxation in a fixed cell, 2 runs (2 k-points, cell with vacuum): 64 s (102 atoms, 8 steps) and 2.3 min (170 atoms, 10 steps) on 16 vCPUs (AMD EPYC).", "r²SCAN single point with band energies (170 atoms, 6 k-points, bands at 17 k-points, cell with vacuum): 6.6 min on 16 vCPUs (AMD EPYC).", "r²SCAN single point with band energies, 2 runs (17 atoms, bands at 1 k-point): 11 s (32 k-points) and 12 s (36 k-points) on 4 vCPUs (AMD EPYC).", "HSE06 single point with band energies (17 atoms, 36 k-points, bands at 4 k-points): 29 s on 16 vCPUs (AMD EPYC).", "HSE06 single point (102 atoms, 2 k-points, cell with vacuum): 2.5 min on 16 vCPUs (AMD EPYC).", "Together these used 36 vCPU-hours.", "These runs were for 7 cuts of its faces together."]}}